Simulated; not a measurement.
{"material": "amorphous Si₄₂Al₃₈B₂₀ oxide", "family": "silicate glasses and oxynitrides", "design": {"base": "Si", "second": "Al", "second_percent": 38, "third": "B", "third_percent": 20, "fourth": null, "fourth_percent": 0, "nitrogen": 0}, "nominal_atomic_percent": {"Al": 14.02, "B": 7.38, "O": 63.1, "Si": 15.5}, "method": "One cell of this glass, which learned potentials quenched from the melt and DFT then relaxed. One cell's values scatter about the glass's. Springs kept the hot anions from pairing. So fast a quench leaves more disorder than a real glass has, and the composition may really crystallise or unmix. VASP then calculated the cells in r²SCAN+rVV10 at one k-point, without spin. A cell counts as relaxed if no force is over 0.15 eV/Å. A learned potential proposes how the ions follow a strain or a field, and directions in which it slides are pinned. That can leave one cell's modulus a fifth too high. The moduli are Voigt's averages, an upper bound. Neighbours are counted within 1.32 times the cation's usual distance to its three nearest anions, and their means are over the cations. The mean bond length averages each kind of bond's median. The formation energy is from the elements' crystals and molecules, whose runs had their own cutoff and k-meshes, with no correction. The electrons' responses are plain r²SCAN's. The spectrum is of independent electrons on a finer mesh, with the empty bands raised by HSE06's shift. Tauc's line is fitted where α is 30,000 to 200,000 per cm, and no gap is given where it ends well below the cells' lowest transitions. The index is at 633 nm, from ε∞ in a finite field, with that spectrum's dispersion.", "check_against_measurements": {"summary": "Against measurements on dense films and bulk glasses of oxides and oxynitrides, this method's mean error, and its root-mean-square error in a change, were: density 1% low and 5% (45 cases); Young's modulus 18% low and 21% (29 cases); index 1% high and 3% (34 cases); dielectric constant κ 3% low and 37% (76 cases); Tauc gap 13% low and 23% (31 cases, and 1 with no value). Over amorphous materials of all sorts, they were 1% high and 2% for 50 bond lengths, and 1% high and 13% for 53 coordination numbers. No formation energy or thermal conductivity was compared.", "properties": {"density": {"bar": "met", "least_change_taken_as_resolved": "12%"}, "Young's modulus": {"bar": "missed, with an error in a change of 21% (23% among films), against a bar of 11% and 64% for predicting no change", "least_change_taken_as_resolved": "26%"}, "refractive index": {"bar": "missed, with an error in a change of 4.1% among films, against a bar of 3.5% and 19% for predicting no change", "least_change_taken_as_resolved": "7%"}, "dielectric constant κ": {"bar": "missed, with an error in a change of 37% (45% among films), against a bar of 15% and 90% for predicting no change", "least_change_taken_as_resolved": "57%"}, "Tauc gap": {"bar": "missed, with an error in a change of 23%, against a bar of 9% and 39% for predicting no change", "least_change_taken_as_resolved": "26%"}, "mean bond length": {"bar": "missed, with an error in a change of 2.7% among films, against a bar of 2% and 22% for predicting no change", "least_change_taken_as_resolved": "4%"}, "mean coordination number": {"bar": "missed, with an error in a change of 13% (15% among films), against a bar of 10% and 69% for predicting no change", "least_change_taken_as_resolved": "17%"}}}, "atoms_in_the_cell": {"Al": 14, "B": 8, "O": 63, "Si": 15}, "density_g_per_cm3": 2.399, "youngs_modulus_gpa": 69.833, "mean_coordination": 3.892, "mean_bond_length_angstrom": 1.643, "formation_energy_ev_per_atom": -2.916, "static_dielectric_constant": 4.835, "refractive_index": 1.525, "tauc_gap_ev": 6.801, "bulk_modulus_gpa": 52.02, "shear_modulus_gpa": 27.358, "electronic_dielectric_constant": 2.299, "hse06_gap_between_levels_at_gamma_ev": 6.211, "failures": [], "structure_from_the_learned_potential": {"cubic_cell_side_angstrom": 10.967, "positions_angstrom": {"Al": [[6.542, 10.377, 2.913], [4.751, 4.224, 7.142], [7.19, 3.829, 9.049], [9.899, 8.967, 3.521], [0.677, 5.736, 6.377], [9.185, 6.789, 5.741], [10.717, 6.829, 1.415], [9.765, 3.879, 0.031], [1.067, 4.575, 2.286], [1.027, 10.038, 5.127], [9.138, 9.579, 1.03], [3.684, 3.744, 1.59], [4.648, 6.629, 1.936], [1.646, 10.939, 7.994]], "B": [[5.344, 2.076, 2.347], [7.081, 5.971, 7.343], [6.588, 8.608, 0.767], [10.599, 9.903, 9.605], [0.646, 10.777, 1.548], [10.943, 1.851, 6.835], [2.751, 9.76, 0.514], [5.341, 5.074, 10.635]], "O": [[10.415, 10.326, 2.128], [5.04, 5.873, 3.45], [6.168, 1.102, 2.586], [7.217, 1.965, 8.311], [2.553, 6.026, 10.043], [5.057, 3.252, 3.011], [8.675, 4.251, 9.706], [5.042, 8.53, 8.528], [4.772, 2.561, 7.673], [9.606, 10.147, 10.481], [3.005, 6.885, 1.465], [3.296, 10.518, 8.134], [0.086, 2.854, 10.36], [0.884, 6.374, 2.818], [4.339, 9.091, 6.068], [8.931, 3.113, 1.385], [7.714, 6.057, 6.194], [5.231, 1.075, 9.826], [1.633, 9.851, 1.318], [4.46, 2.135, 1.164], [9.085, 7.842, 4.487], [5.712, 10.918, 7.484], [0.849, 1.12, 1.246], [5.837, 3.935, 10.143], [2.909, 4.413, 3.098], [4.705, 5.027, 0.913], [0.709, 7.53, 0.192], [8.138, 0.872, 5.865], [10.143, 5.213, 5.632], [3.808, 5.478, 7.841], [10.32, 10.523, 4.834], [5.762, 7.871, 1.497], [9.882, 1.495, 7.689], [4.445, 4.167, 5.455], [0.707, 10.713, 9.431], [0.09, 3.402, 3.066], [9.534, 8.049, 1.874], [7.146, 7.004, 8.24], [10.62, 7.224, 6.796], [1.174, 1.276, 6.951], [1.898, 7.477, 8.045], [7.307, 9.669, 1.383], [1.24, 5.002, 7.811], [5.417, 6.332, 10.1], [10.677, 2.708, 5.773], [1.782, 6.313, 5.216], [8.38, 3.384, 6.622], [6.881, 8.449, 10.41], [10.661, 5.128, 1.019], [8.717, 3.819, 4.038], [8.093, 10.206, 3.754], [1.014, 9.581, 6.857], [9.266, 1.486, 3.442], [2.956, 8.711, 10.653], [0.69, 8.583, 4.083], [2.636, 1.749, 10.297], [2.624, 10.46, 4.635], [2.013, 3.535, 1.023], [3.174, 8.009, 3.861], [6.419, 4.779, 7.697], [3.761, 10.688, 0.607], [10.494, 8.742, 8.846], [5.109, 9.787, 3.645]], "Si": [[1.309, 2.265, 0.176], [5.594, 1.353, 8.269], [6.074, 7.571, 9.302], [4.363, 4.524, 3.942], [2.276, 7.268, 0.09], [9.453, 3.763, 5.459], [1.712, 7.284, 3.949], [8.408, 1.847, 7.133], [3.843, 9.379, 4.529], [4.555, 9.725, 7.537], [9.511, 2.977, 2.854], [2.409, 5.933, 8.437], [8.943, 0.38, 4.524], [4.019, 1.12, 10.858], [0.525, 8.252, 7.701]]}}, "structure_relaxed_by_dft": {"cubic_cell_side_angstrom": 10.943, "positions_angstrom": {"Al": [[6.529, 10.367, 2.905], [4.726, 4.195, 7.139], [7.164, 3.809, 9.029], [9.879, 8.955, 3.514], [0.68, 5.722, 6.346], [9.167, 6.776, 5.722], [10.67, 6.813, 1.396], [9.75, 3.864, 0.003], [1.065, 4.573, 2.27], [1.019, 10.022, 5.123], [9.105, 9.576, 1.04], [3.673, 3.733, 1.599], [4.631, 6.625, 1.954], [1.662, 10.923, 7.985]], "B": [[5.339, 2.08, 2.344], [7.072, 5.939, 7.323], [6.563, 8.593, 0.768], [10.585, 9.892, 9.598], [0.658, 10.744, 1.557], [10.934, 1.856, 6.823], [2.768, 9.728, 0.527], [5.32, 5.069, 10.622]], "O": [[10.402, 10.29, 2.138], [5.011, 5.865, 3.467], [6.174, 1.116, 2.585], [7.206, 1.967, 8.296], [2.514, 5.988, 10.036], [5.013, 3.245, 3.015], [8.653, 4.246, 9.669], [5.032, 8.497, 8.501], [4.756, 2.533, 7.67], [9.594, 10.143, 10.477], [2.99, 6.874, 1.471], [3.313, 10.509, 8.126], [0.098, 2.846, 10.31], [0.866, 6.367, 2.797], [4.321, 9.069, 6.048], [8.92, 3.092, 1.355], [7.7, 6.036, 6.17], [5.253, 1.057, 9.817], [1.656, 9.826, 1.341], [4.459, 2.132, 1.159], [9.058, 7.848, 4.486], [5.731, 10.875, 7.465], [0.84, 1.11, 1.233], [5.817, 3.928, 10.124], [2.877, 4.416, 3.095], [4.693, 5.022, 0.93], [0.693, 7.53, 0.188], [8.106, 0.881, 5.845], [10.13, 5.214, 5.577], [3.801, 5.452, 7.848], [10.3, 10.514, 4.839], [5.732, 7.872, 1.508], [9.866, 1.49, 7.669], [4.392, 4.134, 5.461], [0.73, 10.692, 9.422], [0.084, 3.408, 3.06], [9.492, 8.033, 1.862], [7.14, 6.96, 8.235], [10.602, 7.208, 6.771], [1.195, 1.293, 6.952], [1.893, 7.452, 8.035], [7.284, 9.667, 1.374], [1.228, 4.978, 7.783], [5.378, 6.324, 10.083], [10.664, 2.712, 5.757], [1.792, 6.297, 5.188], [8.374, 3.389, 6.604], [6.871, 8.418, 10.393], [10.643, 5.112, 0.995], [8.678, 3.805, 4.014], [8.083, 10.183, 3.734], [1.025, 9.567, 6.849], [9.253, 1.48, 3.426], [2.953, 8.686, 10.623], [0.682, 8.57, 4.081], [2.646, 1.729, 10.266], [2.608, 10.455, 4.625], [2.009, 3.509, 1.026], [3.167, 8.009, 3.834], [6.398, 4.744, 7.668], [3.786, 10.651, 0.619], [10.466, 8.734, 8.826], [5.093, 9.797, 3.635]], "Si": [[1.311, 2.248, 0.162], [5.596, 1.33, 8.255], [6.062, 7.545, 9.281], [4.324, 4.519, 3.956], [2.26, 7.25, 0.091], [9.437, 3.763, 5.429], [1.706, 7.276, 3.924], [8.392, 1.851, 7.113], [3.828, 9.377, 4.513], [4.557, 9.697, 7.517], [9.489, 2.968, 2.833], [2.395, 5.905, 8.427], [8.923, 0.383, 4.514], [4.029, 1.108, 10.839], [0.523, 8.236, 7.686]]}}, "run_times": ["melt and quench on the learned potential PET-MAD-S 1.6 (with VASP's single points, to correct its pressure), 6 runs (100 to 103 atoms): 7,105 to 9,370 s each on 4 vCPUs (AMD EPYC).", "r²SCAN+rVV10 relaxation in VASP, 6 runs (100 to 103 atoms): 163 to 798 s each on 16 vCPUs (AMD EPYC).", "r²SCAN response to a field in VASP, 4 runs (100 to 103 atoms): 903 to 1,443 s each on 16 vCPUs (AMD EPYC).", "r²SCAN response to a field in VASP (again, by damped steps, as the Born charges had missed their sum rule), 3 runs (103 atoms): 1,242 to 2,141 s each on 16 vCPUs (AMD EPYC, Intel Xeon).", "r²SCAN+rVV10 force constants in VASP, 4 runs (100 to 103 atoms): 619 to 749 s each on 16 vCPUs (AMD EPYC, Intel Xeon).", "r²SCAN+rVV10 elastic constants in VASP, 6 runs (100 to 103 atoms): 841 to 1,292 s each on 16 vCPUs (AMD EPYC, Intel Xeon).", "HSE06 levels in VASP, 4 runs (100 to 103 atoms): 108 to 157 s each on 16 vCPUs (AMD EPYC).", "r²SCAN optical spectrum in VASP, 4 runs (100 to 103 atoms): 651 to 762 s each on 16 vCPUs (AMD EPYC)."]}